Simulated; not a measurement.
{"formula": "RbH2Cl", "space_group": "Pmmn", "property": "band gap", "method": {"name": "HSE06, without phonons or spin–orbit coupling, but for the values that name the coupling", "program": "dft"}, "notes": ["Coordinates of k are in the reciprocal axes of the conventional cell."], "caution": "The crystal's structure or ground state is in some doubt; see the notes after the results.", "values": {"band_gap_eV": 6.84, "gap_type": "indirect", "valence_top_at": "zone-boundary point k = (0, 0, 0.5)", "conduction_bottom_at": "zone-boundary point k = (0.5, 0.5, 0)", "least_direct_gap_eV": 6.9, "least_direct_gap_at": "zone-boundary point k = (0, 0, 0.5)", "band_gap_with_spin_orbit_eV": 6.8}, "structure": {"origin_choice": 2, "cell": {"a": 4.568, "b": 4.628, "c": 8.141}, "sites": [["Rb", "2a", 0.25, 0.25, 0.202], ["H", "4e", 0.25, 0.6694, 0.5295], ["Cl", "2a", 0.25, 0.25, 0.8051]], "relaxed_in": "r²SCAN+rVV10", "starting_structure": "a calculated one from the Open Quantum Materials Database"}, "ground_state": {"method": "r²SCAN+rVV10", "program": "dft", "energy_above_hull_meV_per_atom": 31, "band_gap_eV": 6.0, "magnetic_order": "none"}, "notes_on_the_results": {"notes": ["The gap with spin–orbit coupling is HSE06's, less the 0.04 eV that the coupling takes from the gap in r²SCAN on this structure.", "The remaining notes are on the crystal's structure and ground state.", "The crystal's strongest bonds, judged by their lengths, formed layers before its relaxation, and now form a three-dimensional network."], "on_the_method": {"known_error": "In our tests on 19 halides to which it gave over 6 eV, HSE06 was 2 eV narrower than the measured gap on average."}}, "run_times": {"this_property": ["HSE06 single point with band energies (8 atoms, 32 k-points, bands at 3 k-points): 4 s on 16 vCPUs (AMD EPYC).", "r²SCAN single point, 2 runs (8 atoms): 7 s (75 k-points) and 10 s (216 k-points) on 4 vCPUs (Intel Xeon).", "r²SCAN single point with band energies, 3 runs (8 atoms, 75 k-points): from 7 s (bands at 40 k-points) to 10 s (bands at 94 k-points) on 4 vCPUs (Intel Xeon), summing to 24 s.", "r²SCAN+SOC single point with band energies (8 atoms, 75 k-points, with a search for the band edges over many further k-points): 4 s on 16 vCPUs (AMD EPYC).", "Together these used 4.9 vCPU-minutes.", "Of these, the runs added for a study of the band edges with spin–orbit coupling (methods run: r²SCAN, r²SCAN+SOC) used 3.8 vCPU-minutes.", "A calculation may also rest on runs that weren't added for it."]}}